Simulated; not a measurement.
{"formula": "HfSnS2", "space_group": "R-3m", "property": "plasma frequency and Fermi velocity", "method": {"name": "r²SCAN", "program": "The DFT code and BoltzTraP2 26.3.1", "known_error": "In our tests on 28 metals, its plasma frequencies missed the measured ones by 13% in the median and were mostly too high, most of all in the magnets Fe and FeSn, at 1.7 and 2.6 times the measured."}, "notes": ["BoltzTraP2 interpolated the bands from 256 irreducible k-points. The sums over the Fermi surface are at 300 K, without spin–orbit coupling. The plasma frequency is Drude's, unscreened. All electrons are taken to have one mean free path λ, which isn't calculated. Correlations that make electrons heavier are left out."], "values": {"plasma_frequency_eV": 5.33, "rms_fermi_velocity_1e5_m_per_s": 7.47, "resistivity_times_mean_free_path_1e-16_ohm_m2": 13.9, "lowest_plasma_frequency_eV": 3.61, "highest_plasma_frequency_eV": 6.01, "resistivity_times_mean_free_path_along_best_axis_1e-16_ohm_m2": 11.4, "resistivity_times_mean_free_path_along_worst_axis_1e-16_ohm_m2": 24.6}, "structure": {"cell": {"a": 3.535, "c": 26.303}, "sites": [["Hf", "3a", 0, 0, 0], ["Sn", "3b", 0, 0, 0.5], ["S", "6c", 0, 0, 0.3909]], "relaxed_in": "r²SCAN", "starting_structure": "a calculated one from the Alexandria database"}, "ground_state": {"method": "r²SCAN", "program": "dft", "energy_above_hull_meV_per_atom": 144, "magnetic_order": "none"}, "notes_on_the_results": {"notes": ["The plasma frequency is 6.01 eV in the ab plane and 3.61 along c, with a root mean square of 5.33. On their own k-mesh, these sums have 0.46 states per eV and atom at the Fermi level.", "The resistivity times λ is 11.4 × 10⁻¹⁶ Ω m² in the ab plane and 24.6 along c, with a harmonic mean of 13.9."]}, "run_times": {"this_property": ["r²SCAN single point with band energies, 3 runs (4 atoms, 578 k-points): from 15 s (bands at 88 k-points) to 44 s (bands at 320 k-points) on 4 vCPUs (Intel Xeon), summing to 80 s.", "BoltzTraP2, band interpolation and Boltzmann transport, 2 runs (4 atoms, 2 bands): 7 s (88 irreducible k-points) and 7 s (256 irreducible k-points) on 4 vCPUs (AMD EPYC).", "Together these used 6.3 vCPU-minutes."]}}